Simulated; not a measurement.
{"formula": "Ni2PtAu", "space_group": "P4/nmm", "property": "relaxed structure and formation energy", "method": {"name": "r²SCAN", "program": "dft", "known_error": "On magnetic metals in our tests, it missed measured formation enthalpies by 0.08 eV per atom and volumes by 2% on average. Its competing phases and elements may have used any of our builds. Put on one zero, their energies agreed within 0.13 meV per atom in nine of ten, but about one magnetic run in fifty ended in another state."}, "notes": ["A learned potential took the relaxation's first steps, and DFT finished it. No distortion of lower symmetry was looked for, except any that an order of spins or orbitals brings, so the crystal may be unstable against one.", "The values with spin–orbit coupling rest on a further run, with no atom moved and the spins started along c. All the others leave it out.", "The hull is built from a list of measured and predicted phases of these elements, in the same method. Most of those were relaxed by a learned potential and then loosely by DFT, which in a few left the potential's cell as it was.", "In our tests the cohesive energies of 22 transition metals missed by 0.4 eV per atom on average, and a compound carries its elements' errors in proportion.", "The states at the Fermi level are averaged over about 0.1 eV.", "A label such as Ni1 counts that element's sites, in the structure's order.", "The formation energy is relative to ferromagnetic fcc Ni, fcc Pt and fcc Au.", "Our list of phases has no other structure of this formula, so none was compared.", "r²SCAN can give a metal moments that are too large, or that the real one lacks, and can choose the wrong order."], "caution": "Some of these results are doubtful; see the notes after them.", "structure": {"origin_choice": 2, "cell": {"a": 2.744, "c": 14.43}, "sites": [["Ni", "2c", 0.25, 0.25, 0.0503], ["Ni", "2c", 0.25, 0.25, 0.2913], ["Pt", "2c", 0.25, 0.25, 0.8282], ["Au", "2c", 0.25, 0.25, 0.5796]], "relaxed_in": "r²SCAN", "before_relaxation": {"source": "a calculated one from the Alexandria database", "space_group": "P4/nmm", "origin_choice": 2, "cell": {"a": 2.747, "c": 14.838}, "sites": [["Ni", "2c", 0.25, 0.25, 0.0516], ["Ni", "2c", 0.25, 0.25, 0.292], ["Pt", "2c", 0.25, 0.25, 0.8274], ["Au", "2c", 0.25, 0.25, 0.5787]]}}, "values": {"formation_energy_eV_per_atom": -0.012, "energy_above_hull_meV_per_atom": 66, "cohesive_energy_eV_per_atom": 4.61, "band_gap_eV": 0.0, "states_at_fermi_level_per_eV_per_atom": 0.91, "unenhanced_sommerfeld_coefficient_mJ_per_K2_per_mol_of_atoms": 2.15, "density_g_per_cm3": 15.57, "volume_Å3_per_atom": 13.58, "magnetic_order": "ferromagnetic", "kind_of_order_is_decided_in_this_method": false, "net_moment_μB_per_formula_unit": 1.88, "formation_energy_with_spin_orbit_eV_per_atom": -0.016, "band_gap_with_spin_orbit_eV": 0.0, "states_at_fermi_level_with_spin_orbit_per_eV_per_atom": 0.95, "dimensions_of_bonding": 3, "is_polar": false, "nearest_neighbours_Å": {"Ni–Ni": 2.42, "Ni–Pt": 2.6, "Ni–Au": 2.69}, "neighbours": {"Ni1": "8 Ni (4 at 2.42 and 4 at 2.74 Å) and 4 Pt at 2.61 Å [cuboctahedron]", "Ni2": "4 Pt at 2.60 Å, 4 Au at 2.69 Å and 4 Ni at 2.74 Å [cuboctahedron]", "Pt": "8 Ni (4 at 2.60 and 4 at 2.61 Å) and 4 Pt at 2.74 Å [cuboctahedron]", "Au": "4 Ni at 2.69 Å and 8 Au (4 at 2.74 and 4 at 3.01 Å) [cuboctahedron]"}, "shortest_distances_of_other_pairs_Å": {"Pt–Au": 3.59}, "lowest_mixture_of_other_formulas": [{"formula": "Ni3Pt", "space_group": "Pm-3m", "share_of_atoms": 0.5, "formation_energy_eV_per_atom": -0.09, "structure_is_from": "the Materials Project"}, {"formula": "NiPt", "space_group": "P4/mmm", "share_of_atoms": 0.25, "formation_energy_eV_per_atom": -0.132, "structure_is_from": "the Materials Project"}, {"formula": "Au", "share_of_atoms": 0.25}], "energy_above_that_mixture_meV_per_atom": 66}, "notes_on_the_results": {"notes": ["Another state ties with parallel spins, which are shown by convention.", "The magnetic order is undecided, since the lowest states are too close to rank with confidence."]}, "run_times": {"relaxation_and_ground_state": ["The learned potential PET-OMat, first guess at the structure, which DFT may not use (8 atoms): 9 s on 4 vCPUs (Intel Xeon).", "r²SCAN single point, 17 runs: from 10 s (8 atoms, 392 k-points, light settings) to 60 s (16 atoms, 196 k-points, spin-polarised, light settings) on 4 vCPUs (AMD EPYC), summing to 8.3 min.", "r²SCAN single point, 13 runs (16 atoms, spin-polarised): from 13 s (196 k-points, light settings) to 30 s (200 k-points, light settings) on 16 vCPUs, summing to 4.9 min.", "r²SCAN relaxation, 3 runs (8 atoms, spin-polarised): from 16 s (392 k-points, 6 steps) to 29 s (784 k-points, 5 steps) on 16 vCPUs (AMD EPYC), summing to 64 s.", "r²SCAN single point, 3 runs (spin-polarised, light settings): from 82 s (16 atoms, 196 k-points) to 11 min (8 atoms, 392 k-points) on 4 vCPUs (AMD EPYC), summing to 14 min.", "r²SCAN single point (16 atoms, 196 k-points, spin-polarised, light settings): 2.5 min on 16 vCPUs (AMD EPYC).", "r²SCAN single point, with its SCF unconverged (16 atoms, 196 k-points, spin-polarised, light settings): 4.4 min on 4 vCPUs (AMD EPYC).", "r²SCAN single point with band energies (8 atoms, 784 k-points, bands at 213 k-points, spin-polarised): 20 s on 16 vCPUs (AMD EPYC).", "r²SCAN single point with density of states (8 atoms, 162 k-points, 1,296-point k-mesh for the density of states, spin-polarised): 34 s on 4 vCPUs (AMD EPYC).", "r²SCAN+SOC single point with density of states (8 atoms, 162 k-points, 1,296-point k-mesh for the density of states): 32 s on 16 vCPUs (Intel Xeon).", "Together these used 4.3 vCPU-hours."]}}